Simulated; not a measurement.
{"formula": "Sc2RhSi2", "space_group": "P4/mbm", "property": "electric field gradients and quadrupole couplings", "method": {"name": "r²SCAN", "program": "dft", "known_error": "In our tests on 74 crystals, 83 quadrupole couplings of various elements lay typically 10% from the measured ones, and within 25% four times in five, though small ones can be far off."}, "notes": ["The gradients are for atoms at rest. Vzz is the tensor's principal value of largest size. A coupling is the size of eQVzz/h, for the isotope's tabulated quadrupole moment Q (Stone, IAEA, INDC(NDS)-0833, 2021)."], "caution": "Some of these results are doubtful; see the notes after them.", "structure": {"cell": {"a": 6.316, "c": 4.151}, "sites": [["Sc", "4g", 0.1717, 0.6717, 0], ["Rh", "2b", 0, 0, 0.5], ["Si", "4h", 0.3648, 0.8648, 0.5]], "relaxed_in": "r²SCAN", "starting_structure": "a calculated one from the Alexandria database"}, "values": {"sites": {"Sc": {"Vzz_1e21_V_per_m2": -1.1, "asymmetry": 0.23, "Vzz_axis": "at right angles to c", "isotope": "45Sc", "quadrupole_coupling_size_MHz": 5.84, "highest_NQR_line_MHz": 1.25}, "Rh": {"Vzz_1e21_V_per_m2": -1.54, "asymmetry": 0.0}, "Si": {"Vzz_1e21_V_per_m2": 2.35, "asymmetry": 0.73}}}, "ground_state": {"method": "r²SCAN", "program": "dft", "energy_above_hull_meV_per_atom": 20, "magnetic_order": "none"}, "notes_on_the_results": {"notes": ["At Rh and Si, a coarser mesh of k-points may change the gradient by up to a quarter, or by 0.04 × 10²¹ V/m² where it is small."]}, "run_times": {"this_property": ["r²SCAN single point with electric field gradients (10 atoms, 2,268 k-points): 9 s on 16 vCPUs (AMD EPYC).", "r²SCAN single point with electric field gradients (10 atoms, 1,078 k-points): 16 s on 4 vCPUs (AMD EPYC).", "Together these used 3.5 vCPU-minutes."]}}